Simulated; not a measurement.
{"formula": "YNi2Al5", "space_group": "Immm", "property": "optical response and colour of a metal", "method": {"name": "r²SCAN", "program": "dft", "known_error": "In our tests on 21 metals, its reflectance near 633 nm missed the measured one by 4 percentage points in the median, but by 19 to 28 in copper, TiN and AuAl₂, and in an earlier test by 38 in VN."}, "notes": ["The spectrum is that of independent particles, without local fields or spin–orbit coupling. The free electrons' damping isn't calculated, but taken as 0.1 eV. The transitions between bands are smeared by 0.1 eV, and their lifetimes, which would smooth peaks and dips, are left out.", "A reflectance is a flat surface's at normal incidence, and the colour is that of its mirror reflection in daylight. They and ε are means over polarisations. The film is free-standing and has that mean ε, and the sunlight is AM1.5G. The sphere is far smaller than the wavelength, and a value for a range is a mean over photon energy.", "The lowest plasmon is taken as the first energy at which ε₁ rises through zero with an ε₂ under 2, or under 5 if that zero is sharp. The strongest peak of energy loss can lie far higher. Over 8 eV ε₁ often grazes zero, so the plasmon can be many eV wide, and another zero could have counted. Its energy hasn't been tested against measurement."], "structure": {"cell": {"a": 3.898, "b": 7.054, "c": 9.39}, "sites": [["Y", "2a", 0, 0, 0], ["Ni", "4j", 0.5, 0, 0.2562], ["Al", "2d", 0.5, 0, 0.5], ["Al", "8l", 0, 0.1892, 0.3418]], "relaxed_in": "r²SCAN", "starting_structure": "a calculated one, made by putting other elements into a structure from the Materials Project or the Crystallography Open Database and relaxing it with the learned potential PET-OMat"}, "values": {"unscreened_plasma_energy_of_free_electrons_eV": 5.09, "least_unscreened_plasma_energy_over_polarisations_eV": 4.92, "polarisation_of_plasmon_and_onset": "none, as they are those of the mean ε", "lowest_plasmon_eV": 15.64, "interband_onset_eV": null, "reflectance_percent": {"450 nm": 59, "550 nm": 60, "633 nm": 57, "650 nm": 56}, "permittivity_at_633_nm": {"ε1": 5.2, "ε2": 29}, "interband_ε2": {"0.5 eV": 34, "0.75 eV": 29, "1 eV": 27, "1.25 eV": 21, "1.5 eV": 19, "2 eV": 28, "3 eV": 15, "5 eV": 8.5}, "colour_CIELAB": {"L*": 81, "a*": -3, "b*": 0, "C*": 3}, "sunlight_absorbed_by_an_opaque_piece_percent": 41, "daylight_through_a_10_nm_film_percent": 16, "width_of_hyperbolic_range_eV": 0.0, "absorption_of_a_small_sphere_in_water_um2_per_um3": {"400 to 700 nm": 12, "700 to 1350 nm": 5.8}, "mean_interband_ε2_from_800_to_2500_nm": 25}, "ground_state": {"method": "r²SCAN", "program": "dft", "energy_above_hull_meV_per_atom": 10, "magnetic_order": "none"}, "notes_on_the_results": {"notes": ["The free electrons' plasma energy is 5.09 eV (5.3 along a, 4.9 along b and 5.1 along c). The mean ε₁ first rises through zero at 1.33 eV, but with an ε₂ of 22 that is too damped to count as a plasmon. The lowest zero that is sharp, or has little loss, is the plasmon at 15.64 eV.", "Up to 8 eV, the mean ε₂ of the transitions between bands has a local peak of 27 at 2.1 eV. It is already over 1 at 0.3 eV, the lowest energy that is looked at, so no onset is given. A clear window, in which it stays under 1 just above the plasmon, is looked for only where the plasmon lies under 5 eV.", "At 633 nm, depending on the polarisation, it reflects 54% along a, 59% along b and 57% along c, a contrast of 5 points.", "Between 0.5 and 5 eV, a small sphere of it in water absorbs with its most prominent peak at 1.52 eV, where its cross-section for each volume is 7.5 μm² per μm³ and ε is 0.90 + 17i for the polarisation that absorbs most. By 5 eV that cross-section has risen further, to 60. The sphere's plasmon needs ε₁ near −3.5 and a small ε₂.", "From 1.15 eV to 1.49 eV, ε₁ is negative for one polarisation and positive for another, and that is the widest of several such stretches. But to count as hyperbolic it has to be larger in size than ε₂ in both, and no such range is 0.05 eV wide. Within that stretch it comes nearest at 1.35 eV, where ε is −3.4 + 19i along a, 4.1 + 24i along b and 0.13 + 22i along c."]}, "run_times": {"this_property": ["r²SCAN single point with independent-particle optics (8 atoms, 540 k-points, 270-point k-mesh for the optics, 87 bands, k·p interpolation between the k-points): 66 s on 4 vCPUs (AMD EPYC)."]}}